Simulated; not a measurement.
{"formula": "NiSbF", "space_group": "Pmmn", "property": "magnetic moments under pressure", "method": {"name": "r²SCAN, from cells of slightly less and more volume with the shape and atoms relaxed, at 0 K", "program": "dft", "known_error": "In our tests of r²SCAN on three strongly magnetic metals, the net moment's fall with pressure was within 12% of the measured one in two of them, but three times too small in YFe₂, and in 29 crystals whose d ln m/d ln V was 1 or more, another meta-GGA found no magnetic order in half, and typically differed by a factor of two in the rest."}, "notes": ["The values leave out spin–orbit coupling.", "The remaining notes are on the crystal's structure and ground state.", "Without a U, r²SCAN can turn an insulating oxide or halide with moments into a metal."], "caution": "The crystal's structure or ground state is in some doubt; see the notes after the results.", "structure": {"origin_choice": 2, "cell": {"a": 3.136, "b": 4.179, "c": 6.724}, "sites": [["Ni", "2a", 0.25, 0.25, 0.2108], ["Sb", "2a", 0.25, 0.25, 0.8141], ["F", "2a", 0.25, 0.25, 0.4994]], "relaxed_in": "r²SCAN", "starting_structure": "a calculated one from the Open Quantum Materials Database"}, "values": {"log_moment_slope_with_log_volume": 7.59, "hydrostatic_bulk_modulus_GPa": 101}, "ground_state": {"method": "r²SCAN", "program": "dft", "energy_above_hull_meV_per_atom": 410, "magnetic_order": "ferromagnetic", "kind_of_order_is_decided_in_this_method": false}, "notes_on_the_results": {"notes": ["With 2% less and more volume (steps of 0.02 in ln V), and the shape and atoms relaxed, in the same magnetic order, the pressure changes by +2.15 and −1.89 GPa, which is a bulk modulus of 101 GPa. Each 1% of volume changes a by 0.60%, b by 0.17% and c by 0.23%.", "The integral of the spin density's size, which is 0.10 μB per atom, changes by −13.15% when squeezed and by +17.20% when stretched, so d ln m/d ln V is 7.59. The net moment changes by −0.019 and +0.028 μB per formula unit.", "The remaining notes are on the crystal's structure and ground state.", "The crystal's relaxation began in space group Pmn2_1 with 6 atoms in the primitive cell, and ended within 0.03 Å of the higher symmetry of space group Pmmn.", "The magnetic order is undecided, since the lowest states are too close to rank with confidence. DFT often gives a metal weak moments that the real one lacks, so this one's may not be real."]}, "run_times": {"this_property": ["r²SCAN relaxation in a fixed cell, 8 runs (6 atoms, 990 k-points, spin-polarised): from 18 s (2 steps) to 30 s (3 steps) on 16 vCPUs (AMD EPYC), summing to 3.2 min."]}}